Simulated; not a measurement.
{"formula": "LiGdOSe", "space_group": "P4/nmm", "property": "effective masses", "method": {"name": "r²SCAN without spin–orbit coupling or phonons, as the bare bands' conductivity masses, averaged over each edge's carriers at 300 K", "program": "The DFT code and BoltzTraP2 26.3.1", "known_error": "We have no test on magnets, whose masses depend strongly on the functional."}, "notes": ["A carrier's mass is the harmonic mean over directions.", "The distance to the next band is the least at one k-point, among the states within 0.1 eV of the edge.", "Spin–orbit coupling on its heavy atoms can change the masses markedly.", "The moments are held in their order, which a real crystal may have lost at 300 K. Another order, even of nearly the same energy, can halve or double a heavy mass.", "Coordinates of k are in the reciprocal axes of the conventional cell.", "The remaining notes are on the crystal's structure and ground state.", "The gap in r²SCAN is typically 20 to 30% too narrow, by our tests.", "r²SCAN can choose the wrong magnetic order, or give one to a crystal that really has none."], "values": {"electron_mass_mₑ": 1.4, "electron_masses_by_direction_mₑ": {"in the ab plane": 1.9, "along c": 0.94}, "electron_density_of_states_mass_mₑ": 3.5, "effective_density_of_conduction_states_at_300_K_per_cm3": 1.6e+20, "conduction_bottom_at": "Γ", "distance_to_the_next_conduction_band_of_its_spin_eV": 0.17, "hole_mass_mₑ": 0.75, "hole_masses_by_direction_mₑ": {"in the ab plane": 0.59, "along c": 1.6}, "hole_density_of_states_mass_mₑ": 3.8, "effective_density_of_valence_states_at_300_K_per_cm3": 1.8e+20, "valence_top_at": "near k = (0.17, 0, 0)", "distance_to_the_next_valence_band_of_its_spin_eV": 0.0}, "structure": {"origin_choice": 2, "cell": {"a": 3.938, "c": 8.935}, "sites": [["Li", "2a", 0.75, 0.25, 0], ["Gd", "2c", 0.25, 0.25, 0.3728], ["O", "2b", 0.75, 0.25, 0.5], ["Se", "2c", 0.25, 0.25, 0.8223]], "relaxed_in": "r²SCAN", "starting_structure": "a calculated one, made by putting other elements into a structure from the Materials Project or the Crystallography Open Database and relaxing it with the learned potential PET-OMat"}, "ground_state": {"method": "r²SCAN", "program": "dft", "energy_above_hull_meV_per_atom": 9, "magnetic_order": "antiferromagnetic"}, "notes_on_the_results": {"notes": ["The valence band comes within 0.02 eV of its top at Γ too."]}, "run_times": {"this_property": ["r²SCAN single point with band energies, 2 runs (8 atoms, 294 k-points, spin-polarised): 36 s (bands at 2 k-points) and 47 s (bands at 50 k-points) on 4 vCPUs (Intel Xeon).", "r²SCAN single point with band energies, 5 runs (8 atoms, 294 k-points, spin-polarised): from 17 s (bands at 217 k-points) to 46 s (bands at 320 k-points) on 16 vCPUs (Intel Xeon), summing to 2.9 min.", "BoltzTraP2, band interpolation and Boltzmann transport (8 atoms, 14 bands, 735 irreducible k-points): 29 s on 4 vCPUs (Intel Xeon).", "Together these used 54 vCPU-minutes."]}}